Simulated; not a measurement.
{"formula": "La2AgIn", "space_group": "Pmm2", "property": "relaxed structure and formation energy", "method": {"name": "r²SCAN", "program": "dft", "known_error": "On alloys and other crystals with few anions or none in our tests, it missed measured formation enthalpies by 0.05 eV per atom and volumes by 1.5% on average. Its competing phases and elements may have used any of our builds. Put on one zero, their energies agreed within 0.13 meV per atom in nine of ten, but about one magnetic run in fifty ended in another state."}, "notes": ["A learned potential took the relaxation's first steps, and DFT finished it. No distortion of lower symmetry was looked for, except any that an order of spins or orbitals brings, so the crystal may be unstable against one.", "The hull is built from a list of measured and predicted phases of these elements, in the same method. Most of those were relaxed by a learned potential and then loosely by DFT, which in a few left the potential's cell as it was.", "In our tests the cohesive energies of 22 transition metals missed by 0.4 eV per atom on average, and a compound carries its elements' errors in proportion.", "The states at the Fermi level are averaged over about 0.1 eV.", "A label such as La1 counts that element's sites, in the structure's order.", "The formation energy is relative to double hcp La, fcc Ag and tetragonal In."], "values": {"formation_energy_eV_per_atom": -0.437, "energy_above_hull_meV_per_atom": 33, "cohesive_energy_eV_per_atom": 3.72, "band_gap_eV": 0.0, "states_at_fermi_level_per_eV_per_atom": 1.0, "unenhanced_sommerfeld_coefficient_mJ_per_K2_per_mol_of_atoms": 2.37, "density_g_per_cm3": 7.26, "volume_Å3_per_atom": 28.63, "magnetic_order": "none", "dimensions_of_bonding": 3, "is_polar": true, "nearest_neighbours_Å": {"Ag–In": 3.27, "La–Ag": 3.28, "La–In": 3.33}, "neighbours": {"La1": "4 Ag (2 at 3.28 and 2 at 3.58 Å), 4 In at 3.33 Å and 4 La (2 at 3.46 and 2 at 3.85 Å)", "La2": "4 In (2 at 3.33 and 2 at 3.53 Å), 4 Ag at 3.34 Å and 4 La (2 at 3.46 and 2 at 3.85 Å)", "Ag": "2 In at 3.27 Å and 8 La (2 at 3.28, 4 at 3.34 and 2 at 3.58 Å)", "In": "2 Ag at 3.27 Å and 8 La (6 at 3.33 and 2 at 3.53 Å)"}, "shortest_distances_of_other_pairs_Å": {"Ag–Ag": 3.85, "In–In": 3.85}, "lowest_mixture_of_other_formulas": [{"formula": "La5In3", "space_group": "I4/mcm", "share_of_atoms": 0.5, "formation_energy_eV_per_atom": -0.547, "structure_is_by_analogy": true}, {"formula": "La2Ag2In", "space_group": "Cmmm", "share_of_atoms": 0.312, "formation_energy_eV_per_atom": -0.447, "structure_is_by_analogy": true}, {"formula": "LaAg2", "space_group": "Imma", "share_of_atoms": 0.188, "formation_energy_eV_per_atom": -0.3, "structure_is_from": "the Materials Project"}], "energy_above_that_mixture_meV_per_atom": 33}, "structure": {"cell": {"a": 3.849, "b": 5.247, "c": 5.67}, "sites": [["La", "1a", 0, 0, 0], ["La", "1b", 0, 0.5, 0.397], ["Ag", "1c", 0.5, 0, 0.5318], ["In", "1d", 0.5, 0.5, 0.8761]], "relaxed_in": "r²SCAN", "before_relaxation": {"source": "a calculated one from the Alexandria database", "space_group": "Pmm2", "cell": {"a": 3.78, "b": 5.369, "c": 5.702}, "sites": [["La", "1a", 0, 0, 0], ["La", "1b", 0, 0.5, 0.4081], ["Ag", "1c", 0.5, 0, 0.5268], ["In", "1d", 0.5, 0.5, 0.8904]]}}, "notes_on_the_results": {"notes": ["Another structure of this formula, one from the Materials Project in space group Fm-3m, lies 15 meV per atom below the crystal. That structure has a formation energy of −0.452 eV per atom and 29.6 Å³ per atom, and is listed with 4 atoms in its primitive cell. On its own mesh of k-points, that structure's gap is zero in r²SCAN.", "No lower state came from starting with parallel or opposed spins."]}, "run_times": {"relaxation_and_ground_state": ["The learned potential PET-MAD, first guess at the structure, which DFT may not use (4 atoms): 40 s on 4 vCPUs (AMD EPYC).", "r²SCAN single point, 19 runs: from 10 s (4 atoms, 280 k-points, light settings) to 3.1 min (8 atoms, 160 k-points, spin-polarised, light settings) on 4 vCPUs (Intel Xeon), summing to 20 min.", "r²SCAN relaxation (4 atoms, 350 k-points, 6 steps): 37 s on 4 vCPUs (Intel Xeon).", "r²SCAN relaxation (4 atoms, 1,872 k-points, 6 steps): 21 s on 16 vCPUs (AMD EPYC).", "r²SCAN single point with band energies (4 atoms, 400 k-points, bands at 315 k-points): 32 s on 4 vCPUs (Intel Xeon).", "Together these used 92 vCPU-minutes."]}}